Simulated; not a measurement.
{"formula": "Mn(NH3)2I2", "space_group": "C2/m", "property": "refractive index and optical absorption", "method": {"name": "r²SCAN+U+rVV10 by independent particles, moved to HSE06's gap, without excitons, local fields, phonons or spin–orbit coupling", "program": "dft", "known_error": "We have no test on magnets, and in our tests on 54 other crystals with direct gaps over 1.2 eV, it missed the refractive index measured below the gap by 3% on average."}, "notes": ["In a magnet one shift for all transitions is crude, and those within an ion's own shell, which colour many such crystals, are missing. Local fields would lower the index and the absorption most for light polarised perpendicular to its chains. If p, d or f levels of I form a band edge, spin–orbit coupling mixes them, which can brighten a weak or forbidden transition, though not one that parity forbids, and can shrink the spread between polarisations.", "The onsets share the error of HSE06's gap. We have no test on such salts of divalent manganese, and in our tests on ten ionic halides without moments, to which it gave 4 to 6 eV, HSE06 was 1.1 to 2.6 eV narrower than the measured band gap.", "The remaining notes are on the crystal's structure and ground state.", "In our tests on oxides, the gap in r²SCAN with a U missed measured ones by 0.5 eV on average, and was about as often too wide as too narrow.", "r²SCAN+U+rVV10 can choose the wrong magnetic order, or give one to a crystal that really has none."], "structure": {"cell": {"a": 8.906, "b": 8.717, "c": 4.28, "beta": 90.82}, "sites": [["Mn", "2a", 0, 0, 0], ["N", "4i", 0.2437, 0, 0.0027], ["H", "4i", 0.2883, 0, 0.785], ["H", "8j", 0.2117, 0.4068, 0.8854], ["I", "4h", 0, 0.239, 0.5]], "relaxed_in": "r²SCAN+U+rVV10 (U = 1.7 eV on Mn)", "starting_structure": "a guess, made by putting other elements into another crystal's structure, and relaxing or resizing it with learned potentials"}, "values": {"refractive_index_at_long_wavelengths": 1.89, "electronic_permittivity": 3.56, "refractive_index_at_589_nm": 1.94, "refractive_index_at_589_nm_by_polarisation": {"at 6° from a": 1.85, "along b": 1.97, "nearly perpendicular to the ab plane": 1.99}, "birefringence_at_long_wavelengths": 0.122, "birefringence_at_589_nm": 0.138, "abbe_number": 24, "onset_of_direct_absorption_at_1_per_μm_eV": 4.5, "onset_above_band_gap_eV": 0.21, "onset_of_direct_absorption_at_10_per_μm_eV": 4.59, "direct_absorption_at_589_nm_per_μm": 0, "efficiency_of_an_ideal_solar_cell_0.5_μm_thick_by_direct_absorption_percent": 0.0}, "ground_state": {"method": "r²SCAN+U+rVV10", "program": "dft", "energy_above_hull_meV_per_atom": 0, "magnetic_order": "antiferromagnetic"}, "notes_on_the_results": {"notes": ["Every transition is moved up by 0.56 eV, which makes the least direct gap 4.33 eV, as in HSE06. The band gap in HSE06 is 4.29 eV, and without phonons nothing is absorbed between the two.", "The transition across r²SCAN+U+rVV10's least direct gap is forbidden or nearly so: its Kane energy 2|p|²/m is under 0.01 eV. The first transition at that point whose mean Kane energy is 1 eV or more lies 0.43 eV higher.", "Some polarisation reaches 1 per μm at 4.49 eV, and at 4.62 eV all of them do, a spread of 0.13 eV. The first polarisation lies along c and the last along a, 89° apart.", "Up to 11 eV, the mean ε₂, smoothed by 0.1 eV, has a peak of 6.0 at 7.6 eV.", "The remaining notes are on the crystal's structure and ground state.", "The crystal's relaxation began in space group C2 with 11 atoms in the primitive cell, and ended within 0.03 Å of the higher symmetry of space group C2/m."]}, "run_times": {"this_property": ["HSE06 single point with band energies (22 atoms, 18 k-points, bands at 8 k-points, spin-polarised): 74 s on 16 vCPUs (Intel Xeon).", "r²SCAN+U+rVV10 single point with independent-particle optics (22 atoms, 108 k-points, 145 bands, k·p interpolation between the k-points, spin-polarised): 99 s on 16 vCPUs (Intel Xeon).", "r²SCAN+U+rVV10 single point with independent-particle optics (22 atoms, 108 k-points, 1 k-point for the optics, 50 empty bands, spin-polarised): 46 s on 16 vCPUs (Intel Xeon).", "Together these used 58 vCPU-minutes."]}}